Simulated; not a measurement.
{"formula": "Ba4Ag2Au5", "space_group": "P2/m", "property": "plasma frequency and Fermi velocity", "method": {"name": "r²SCAN", "program": "The DFT code and BoltzTraP2 26.3.1", "known_error": "In our tests on 28 metals, its plasma frequencies missed the measured ones by 13% in the median and were mostly too high, most of all in the magnets Fe and FeSn, at 1.7 and 2.6 times the measured."}, "notes": ["BoltzTraP2 interpolated the bands from 448 irreducible k-points. The sums over the Fermi surface are at 300 K, without spin–orbit coupling. The plasma frequency is Drude's, unscreened. All electrons are taken to have one mean free path λ, which isn't calculated. Correlations that make electrons heavier are left out."], "values": {"plasma_frequency_eV": 2.58, "rms_fermi_velocity_1e5_m_per_s": 5.4, "resistivity_times_mean_free_path_1e-16_ohm_m2": 46.2, "lowest_plasma_frequency_eV": 2.05, "highest_plasma_frequency_eV": 3.11, "resistivity_times_mean_free_path_along_best_axis_1e-16_ohm_m2": 35.3, "resistivity_times_mean_free_path_along_worst_axis_1e-16_ohm_m2": 64.8}, "structure": {"cell": {"a": 8.252, "b": 4.247, "c": 9.466, "beta": 92.68}, "sites": [["Ba", "2m", 0.2263, 0, 0.3559], ["Ba", "2m", 0.2617, 0, 0.8699], ["Ag", "2n", 0.4274, 0.5, 0.6239], ["Au", "1b", 0, 0.5, 0], ["Au", "2n", 0.0944, 0.5, 0.627], ["Au", "2n", 0.3982, 0.5, 0.1202]], "relaxed_in": "r²SCAN", "starting_structure": "a calculated one from the Alexandria database"}, "ground_state": {"method": "r²SCAN", "program": "dft", "energy_above_hull_meV_per_atom": 47, "magnetic_order": "none"}, "notes_on_the_results": {"notes": ["The plasma frequency is 3.11 eV along b, 2.47 at 3° from [101] and 2.05 at 11° from [10−1], with a root mean square of 2.58. On their own k-mesh, these sums have 0.26 states per eV and atom at the Fermi level.", "The resistivity times λ is 35.3 × 10⁻¹⁶ Ω m² along b, 47.1 at 8° from [101] and 64.8 at 16° from [10−1], with a harmonic mean of 46.2."]}, "run_times": {"this_property": ["r²SCAN single point with band energies, 5 runs (11 atoms, 140 k-points): from 14 s (bands at 72 k-points) to 50 s (bands at 320 k-points) on 16 vCPUs, summing to 2.4 min.", "BoltzTraP2, band interpolation and Boltzmann transport, 3 runs (11 atoms, 6 bands): from 3 s (72 irreducible k-points) to 5 s (448 irreducible k-points) on 4 vCPUs (AMD EPYC), summing to 12 s.", "Together these used 39 vCPU-minutes."]}}